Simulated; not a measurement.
{"formula": "RbCrCl3", "space_group": "C2/c", "property": "electronic permittivity and Born charges", "method": {"name": "HSE06 perturbation theory, with the ions held, on the structure from r²SCAN+U+rVV10 (U = 1 eV on Cr), in its magnetic order", "program": "dft", "known_error": "In our tests of HSE06 on 15 magnetic insulators, beside four in which it gave no value or didn't finish, the electronic permittivity was typically 6% from the measured one, and no crystal's mean error was much over 10%, except in two compounds of Eu, whose values were 20 and 51% too high."}, "notes": ["The indices and the reflectance, at normal incidence, hold well below the gap and above the vibrations, and the polarisability is by Clausius and Mossotti's relation. A single permittivity is a mean over directions, and the single index and the reflectance follow from the mean electronic permittivity. The principal indices are listed lowest first, and the birefringence is their spread.", "Tensors have x along a and y in the plane of a and b, and a Born tensor is that of the atom at its site's listed position, with a row for each direction of the field. An element's sites are numbered in the structure's order.", "The structure's stability wasn't tested in HSE06.", "The remaining notes are on the crystal's structure and ground state.", "In our tests on five chlorides and bromides, the gap in r²SCAN with a U was up to 1.5 eV too narrow.", "r²SCAN+U+rVV10 can choose the wrong magnetic order, or give one to a crystal that really has none."], "structure": {"cell": {"a": 12.089, "b": 6.941, "c": 12.392, "beta": 93.18}, "sites": [["Rb", "8f", 0.166, 0.4816, 0.3712], ["Cr", "4a", 0, 0, 0], ["Cr", "4e", 0, 0.9653, 0.25], ["Cl", "8f", 0.0789, 0.2137, 0.1399], ["Cl", "8f", 0.0842, 0.2738, 0.6428], ["Cl", "8f", 0.1674, 0.0145, 0.9073]], "relaxed_in": "r²SCAN+U+rVV10 (U = 1 eV on Cr)", "starting_structure": "a calculated one from the Materials Project"}, "values": {"electronic_permittivity": 2.87, "refractive_index": 1.69, "principal_refractive_indices": [1.663, 1.67, 1.747], "birefringence": 0.084, "reflectance_below_the_gap": 0.066, "electronic_polarisability_Å3_per_formula_unit": 11.9, "electronic_permittivity_tensor": [[2.79, 0, -0.04], [0, 2.77, 0], [-0.04, 0, 3.05]], "born_charges_e": [{"site": "Rb", "mean": 1.31, "tensor": [[1.36, 0, 0.1], [0, 1.36, -0.03], [0.07, -0.01, 1.23]]}, {"site": "Cr1", "mean": 1.82, "tensor": [[1.71, 0.04, -0.12], [0.02, 1.37, 0.01], [-0.06, 0.01, 2.38]]}, {"site": "Cr2", "mean": 1.8, "tensor": [[1.45, 0, -0.17], [0, 1.63, 0], [-0.11, 0, 2.32]]}, {"site": "Cl1", "mean": -0.96, "tensor": [[-0.72, -0.22, -0.03], [-0.23, -0.99, -0.03], [-0.05, 0.01, -1.19]]}, {"site": "Cl2", "mean": -1.08, "tensor": [[-0.89, -0.27, 0.06], [-0.26, -1.16, 0.01], [0.03, 0.04, -1.2]]}, {"site": "Cl3", "mean": -1.08, "tensor": [[-1.33, 0, 0.01], [0.01, -0.72, 0.06], [0.03, 0.07, -1.19]]}]}, "ground_state": {"method": "r²SCAN+U+rVV10", "program": "dft", "energy_above_hull_meV_per_atom": 0, "magnetic_order": "ferrimagnetic"}, "notes_on_the_results": {"notes": ["The remaining notes are on the crystal's structure and ground state.", "Its opposed Cr moments are equal, as in an antiferromagnet, and it counts as ferrimagnetic only because no symmetry relates their sites."]}, "run_times": {"this_property": ["HSE06 single point (20 atoms, 9 k-points, spin-polarised): 3.3 min on 16 vCPUs (Intel Xeon).", "HSE06 DFPT permittivity and Born charges with their ground state (20 atoms, 9 k-points, further k-points of its own for the field's response, spin-polarised): 6.6 min on 32 vCPUs (Intel Xeon).", "Together these used 4.4 vCPU-hours."]}}